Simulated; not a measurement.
{"material": "amorphous Si₈₅Al₁₅ oxide", "nominal_atomic_percent": {"Al": 5.13, "O": 65.81, "Si": 29.06}, "how_its_cells_were_made": "The learned potential PET-MAD-S 1.6 cooled 6 melts of about 100 atoms (starting temperature 4300 to 4500 K) at 94 to 99 K/ps, with its pressure corrected to DFT's, to 45% of their starting temperature, and then to 300 K in a few ps. VASP, in r²SCAN+rVV10 without spin, then relaxed each glass's atoms and volume at 0 K. Springs kept the hot anions from pairing. So fast a quench leaves more disorder than a real glass has, and the composition may really crystallise or unmix.", "cell": "Number 4 of 6. One cell's values scatter about the glass's.", "atoms_in_the_cell": {"Al": 4, "O": 64, "Si": 29}, "structure": {"method": "A learned potential's quench, last relaxed in r²SCAN+rVV10 by our DFT code.", "cubic_cell_side_angstrom": 11.294, "positions_angstrom": {"Al": [[7.15, 5.59, 5.28], [4.25, 9.97, 8.11], [3.92, 5.39, 6.12], [8.24, 8.23, 5.69]], "O": [[7.5, 3.37, 7.91], [10.44, 7.24, 2.13], [9.89, 4.48, 8.24], [0.05, 9.16, 7.35], [5.84, 8.72, 0.54], [8.14, 0.48, 3.75], [0.67, 7.67, 11.28], [8.75, 8.37, 7.3], [4.52, 10.59, 2.89], [1.15, 11.16, 5.94], [9.94, 2.39, 3.19], [2.82, 1.72, 7.05], [10.09, 5.78, 11.27], [10.37, 11.27, 10.46], [8.28, 4.63, 1.51], [8.46, 3.87, 10.33], [6.7, 7.32, 5.7], [7.46, 9.61, 2.35], [4.64, 1.94, 2.36], [3.23, 4.31, 2.45], [2.53, 9.95, 7.86], [0.3, 0.28, 8.25], [3.39, 0.44, 4.85], [3.7, 5.86, 7.79], [8.93, 10.82, 8.65], [9.96, 8.58, 9.54], [8.08, 9.89, 11.09], [6.86, 5.41, 3.61], [5.77, 4.69, 6.13], [1.45, 1.44, 10.67], [9.62, 2.05, 8.82], [6.08, 0.06, 0.97], [2.64, 4.43, 5.6], [3.75, 1.4, 9.48], [7.25, 2.88, 3.2], [0.41, 8.02, 4.29], [2.43, 6.73, 3.18], [8.72, 1.46, 1.36], [6.11, 5.53, 8.51], [2.76, 9.17, 4.33], [10.47, 3.3, 0.66], [9.83, 9.62, 3.28], [4.64, 9.75, 9.76], [0.92, 4.53, 3.65], [3.22, 8.43, 0.3], [4.76, 7.13, 10.01], [7.78, 9.7, 5.01], [1.07, 5.5, 1.3], [0.06, 0.85, 1.44], [8.66, 5.35, 6.11], [1.48, 8.97, 2.14], [4.99, 9.52, 5.35], [4.97, 2.98, 7.87], [10.7, 6.69, 7.45], [1.3, 2.31, 5.01], [9.19, 7.39, 4.5], [4.91, 0.19, 7.54], [5.02, 8.14, 7.56], [11.25, 4.47, 6.04], [4.21, 6.89, 5.3], [1.26, 10.17, 11.17], [3.55, 3.0, 0.23], [3.49, 0.41, 0.65], [5.67, 4.19, 1.52]], "Si": [[1.81, 8.18, 3.51], [0.55, 0.28, 0.02], [8.32, 10.17, 3.61], [2.16, 1.12, 5.69], [10.16, 0.59, 8.85], [8.83, 3.47, 8.82], [4.69, 0.44, 1.75], [1.69, 8.78, 0.56], [4.27, 3.38, 1.65], [11.2, 6.54, 0.87], [5.2, 7.99, 5.87], [8.4, 1.81, 2.95], [9.31, 4.4, 0.3], [9.2, 9.92, 9.98], [10.2, 8.16, 7.91], [6.86, 9.92, 0.91], [3.07, 1.59, 10.89], [1.2, 3.94, 5.14], [1.07, 10.39, 7.36], [4.61, 8.55, 10.79], [7.0, 4.33, 2.46], [4.17, 1.55, 7.93], [10.27, 8.05, 3.53], [6.09, 4.11, 7.67], [4.89, 6.63, 8.51], [10.1, 5.29, 6.85], [3.91, 10.28, 4.36], [10.26, 2.03, 1.62], [1.94, 5.27, 2.65]]}}, "density": {"method": "The volume that VASP's r²SCAN+rVV10 gave after the learned potential's quench.", "known_error": "It was 4% from the measured density (root mean square) in 45 oxide glasses and dense films.", "g_per_cm3": 2.24}, "thermal_conductivity": {"method": "Calculated by the harmonic theory of Allen and Feldman, in r²SCAN+rVV10 without spin, by our plane-wave PAW DFT code. That relaxed the cell's atoms again at its volume, to 0.003 eV/Å, and found its force constants by perturbation theory, at 500 eV and Γ. They were interpolated to 4×4×4 wavevectors, with the long-ranged forces of the Born charges. A mode's diffusivity sums its couplings to the others by the heat flux, and we gave that sum's delta function a Gaussian's standard deviation of 1.6 meV, which is four spacings of the lower half of the modes. The modes have Bose–Einstein statistics, and the structure is frozen at every temperature. Anharmonicity, the long free paths of sound waves, any electrons' heat and a film's interfaces are left out.", "known_error": "It usually reads low, and it failed its check on films. For about 55 bulk oxide glasses at room temperature, it gave a median 0.8 of the measured value, and 0.65 to 1.1 for eight in ten. About a quarter of those were measured as diffusivities, which we multiplied by our own heat capacities. For 19 oxide and nitride films the median was 0.8 too, but that range was 0.5 to 1.6, and it predicted the changes between one laboratory's films no better than assuming none. In–Zn and In–Ga–Zn oxides read 0.45 to 0.75, and no oxide of Hf or Zr could be checked. Other temperatures are nearly unchecked, and the cold values can be much lower still, as Si₃N₄'s was at 100 K.", "at_300_k_w_per_m_k": 0.915, "along_x_y_and_z_at_300_k_w_per_m_k": [0.947, 1.01, 0.788], "by_temperature_w_per_m_k": {"100 K": 0.453, "150 K": 0.635, "200 K": 0.759, "250 K": 0.848, "300 K": 0.915, "400 K": 1.01, "500 K": 1.06, "600 K": 1.1}}, "dielectric_response": {"method": "Perturbation theory in r²SCAN+rVV10 by our DFT code, on a shifted 2×2×2 mesh, with the ions' part from the harmonic modes at Γ. One soft mode can dominate that part in a cell.", "known_error": "These weren't themselves checked against measurements. In 356 oxide cells both constants were a median 2% above those of a method in VASP, whose static constant erred by about 25% against measured oxides. That one was 1.6 to 1.8 times too high for five of nine films with much La or Zr, and only 0.4 to 0.6 of the four highest measured constants, those of Nb₂O₅, SrTa₂O₆, LaLuO₃ and a bismuth borate.", "electronic_dielectric_constant": 2.17, "static_dielectric_constant": 4.02, "mean_born_charges_e": {"Al": 2.63, "O": -1.6, "Si": 3.17}}, "run_times": ["r²SCAN+rVV10 relaxation, perturbation theory with a field and Allen–Feldman sums in our DFT code (97 atoms): 423 s on 16 vCPUs (AMD EPYC)."]}